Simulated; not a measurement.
{"formula": "Cu(C10H8N2)(C4H10PO3)2·2H2O", "space_group": "P-1", "property": "a calculation that gave no result", "of": {"calculation": "magnetocrystalline anisotropy", "settings": {"functional": "r2SCAN", "self-consistent": false}}, "method": {"name": "magnetocrystalline anisotropy, for the crystal as relaxed in r²SCAN+rVV10", "program": "dft"}, "notes": ["The remaining notes are on the crystal's structure and ground state.", "r²SCAN binds monovalent Cu in oxides too weakly against divalent Cu and the metal, by about 0.1 eV for each Cu atom in our test against measurement. So it makes Cu₂O unstable against CuO and Cu, though the real one is stable.", "Without a U, the gap in r²SCAN+rVV10 of a compound with moments on an open d shell can be several times too narrow.", "r²SCAN+rVV10 can choose the wrong magnetic order, or give one to a crystal that really has none."], "caution": "The crystal's structure or ground state is in some doubt; see the notes after the results.", "structure": {"cell": {"a": 6.625, "b": 9.015, "c": 9.696, "alpha": 79.07, "beta": 83.19, "gamma": 74.16}, "sites": [["N", "2i", 0.1881, 0.9877, 0.8234], ["H", "2i", 0.0251, 0.0739, 0.2769], ["H", "2i", 0.017, 0.493, 0.8003], ["H", "2i", 0.0305, 0.4927, 0.6172], ["H", "2i", 0.0076, 0.2834, 0.0528], ["H", "2i", 0.0858, 0.3136, 0.7353], ["H", "2i", 0.1809, 0.9335, 0.4931], ["H", "2i", 0.1759, 0.7538, 0.3913], ["H", "2i", 0.2472, 0.2473, 0.0105], ["H", "2i", 0.2713, 0.5676, 0.493], ["H", "2i", 0.3324, 0.3303, 0.3896], ["H", "2i", 0.3559, 0.3347, 0.2056], ["H", "2i", 0.3506, 0.9465, 0.3065], ["H", "2i", 0.3597, 0.4612, 0.9375], ["H", "2i", 0.4247, 0.0429, 0.9078], ["H", "2i", 0.448, 0.6568, 0.3787], ["H", "2i", 0.452, 0.6148, 0.7128], ["Cu", "1a", 0, 0, 0], ["C", "2i", 0.0144, 0.5669, 0.2795], ["C", "2i", 0.1237, 0.9571, 0.7086], ["C", "2i", 0.248, 0.5632, 0.273], ["C", "2i", 0.2414, 0.9611, 0.581], ["C", "2i", 0.2889, 0.6404, 0.3908], ["C", "2i", 0.3803, 0.3935, 0.2885], ["C", "2i", 0.3753, 0.0196, 0.8137], ["C", "2i", 0.4358, 0.9973, 0.5678], ["C", "2i", 0.4981, 0.9744, 0.3103], ["P", "2i", 0.315, 0.6735, 0.1038], ["O", "2i", 0.1403, 0.2024, 0.0669], ["O", "2i", 0.2231, 0.8466, 0.1079], ["O", "2i", 0.2473, 0.6123, 0.9861], ["O", "2i", 0.4367, 0.3554, 0.9074]], "relaxed_in": "r²SCAN+rVV10", "starting_structure": "a measured one from the Crystallography Open Database"}, "ground_state": {"method": "r²SCAN+rVV10", "program": "dft", "energy_above_hull_meV_per_atom": 127, "magnetic_order": "ferromagnetic", "kind_of_order_is_decided_in_this_method": false}, "notes_on_the_results": {"notes": ["The anisotropy is not settled, since second variation couldn't be solved, and self-consistent runs alone aren't made for an order of so low a symmetry. The finest k-mesh has 18 points, with a smearing of 0.05 eV.", "The remaining notes are on the crystal's structure and ground state.", "Its volume ends 5% smaller than in the measured structure from which it began. The calculation leaves out thermal and zero-point expansion.", "The magnetic order is undecided, since the lowest states are too close to rank with confidence."]}, "run_times": {"this_calculation": ["r²SCAN single point with force-theorem magnetic anisotropy, stopped by an error (63 atoms, 18 k-points, spin-polarised): 74 s on 16 vCPUs (AMD EPYC).", "r²SCAN single point (63 atoms, 18 k-points, spin-polarised): 32 s on 16 vCPUs (AMD EPYC).", "pymatgen, Ewald sums of magnetic dipoles: 1 s on 4 vCPUs (AMD EPYC).", "Together these used 28 vCPU-minutes."]}}